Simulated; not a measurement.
{"formula": "CoInTeO6", "space_group": "P312", "property": "Bader charges", "method": {"name": "r²SCAN+U (U = 2.3 eV on Co), with Bader's analysis of the density", "program": "our DFT code", "known_error": "In our tests on over 100 crystals, our DFT code's and VASP's mean charges of an element differed by 0.01 e in the median, and by about 0.3 e at most, in perchlorates, where our DFT code's match a calculation with all the electrons."}, "notes": ["A Bader charge is not an oxidation state: in a salt it's usually smaller, and in an alloy it also counts how the atoms share the space.", "Our own script averages the atoms' charges, and gives any maximum of the density on a bond between two like atoms of a non-metal or metalloid to those atoms.", "The values leave out spin–orbit coupling.", "The remaining notes are on the crystal's structure and ground state.", "In a compound of low-spin Fe, Co or Ni without moments, the gap in r²SCAN+U can be too wide as well as too narrow."], "values": {"mean_charges_e": {"Co": 1.55, "In": 2.08, "Te": 3.44, "O": -1.18}, "mean_basin_volumes_Å3": {"Co": 7.1, "In": 11.7, "Te": 8.4, "O": 12.0}}, "structure": {"cell": {"a": 4.982, "c": 4.623}, "sites": [["Co", "1a", 0, 0, 0], ["In", "1d", "1/3", "2/3", 0.5], ["Te", "1e", "2/3", "1/3", 0], ["O", "6l", 0.3301, 0.0239, 0.7729]], "relaxed_in": "r²SCAN+U (U = 2.3 eV on Co)", "starting_structure": "a guess, made by putting other elements into another crystal's structure, and relaxing or resizing it with learned potentials"}, "ground_state": {"method": "r²SCAN+U", "program": "our DFT code", "energy_above_hull_meV_per_atom": 0, "magnetic_order": "none"}, "run_times": {"this_property": ["Our DFT code, r²SCAN+U single point with Bader charges (9 atoms, 8×8×8 k-mesh): 23 s on 4 vCPUs (AMD EPYC)."]}}